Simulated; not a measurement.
{"formula": "Sr3Ag2In", "space_group": "P4/mmm", "property": "plasma frequency and Fermi velocity", "method": {"name": "r²SCAN", "program": "The DFT code and BoltzTraP2 26.3.1", "known_error": "In our tests on 28 metals, its plasma frequencies missed the measured ones by 13% in the median and were mostly too high, most of all in the magnets Fe and FeSn, at 1.7 and 2.6 times the measured."}, "notes": ["BoltzTraP2 interpolated the bands from 270 irreducible k-points. The sums over the Fermi surface are at 300 K, without spin–orbit coupling. The plasma frequency is Drude's, unscreened. All electrons are taken to have one mean free path λ, which isn't calculated. Correlations that make electrons heavier are left out."], "structure": {"cell": {"a": 3.884, "c": 12.267}, "sites": [["Sr", "1a", 0, 0, 0], ["Sr", "2g", 0, 0, 0.3228], ["Ag", "2h", 0.5, 0.5, 0.1611], ["In", "1d", 0.5, 0.5, 0.5]], "relaxed_in": "r²SCAN", "starting_structure": "a calculated one from the Alexandria database"}, "values": {"plasma_frequency_eV": 4.46, "rms_fermi_velocity_1e5_m_per_s": 6.1, "resistivity_times_mean_free_path_1e-16_ohm_m2": 17.8, "lowest_plasma_frequency_eV": 3.47, "highest_plasma_frequency_eV": 4.89, "resistivity_times_mean_free_path_along_best_axis_1e-16_ohm_m2": 14.5, "resistivity_times_mean_free_path_along_worst_axis_1e-16_ohm_m2": 32.1}, "ground_state": {"method": "r²SCAN", "program": "dft", "energy_above_hull_meV_per_atom": 48, "magnetic_order": "none"}, "notes_on_the_results": {"notes": ["The plasma frequency is 4.89 eV in the ab plane and 3.47 along c, with a root mean square of 4.46. On their own k-mesh, these sums have 0.63 states per eV and atom at the Fermi level.", "The resistivity times λ is 14.5 × 10⁻¹⁶ Ω m² in the ab plane and 32.1 along c, with a harmonic mean of 17.8."]}, "run_times": {"this_property": ["r²SCAN single point with band energies, 2 runs (6 atoms, 256 k-points): 14 s (bands at 126 k-points) and 22 s (bands at 56 k-points) on 4 vCPUs (AMD EPYC).", "r²SCAN single point with band energies, 3 runs (6 atoms, 256 k-points): from 8 s (bands at 270 k-points) to 12 s (bands at 320 k-points) on 16 vCPUs (AMD EPYC), summing to 30 s.", "BoltzTraP2, band interpolation and Boltzmann transport, 3 runs (6 atoms, 7 bands): from 12 s (126 irreducible k-points) to 20 s (270 irreducible k-points) on 4 vCPUs (AMD EPYC), summing to 47 s.", "Together these used 14 vCPU-minutes."]}}